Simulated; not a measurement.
{"material": "bilayer NaB(OH)₄", "family": "bilayers of layered halides, oxides and other crystals", "design": {"layer": "NaB(OH)4"}, "joint": "bilayer NaB(OH)₄", "method": "Two layers in vacuum, at 0 K, with their atoms and lattice relaxed in r²SCAN+rVV10 (PAW, 500 eV, and 700 eV for the lattice). They are also pressed up to 1.2 Å closer and relaxed again, and the lower minimum is kept. Stiffnesses are those between the layers' centres of mass, with each plane of atoms free to move as a whole, and that for shear is the mean of two directions. The parted layers keep the joint's lattice. Where a crystal has two unlike gaps that alternate, only one is calculated. What is given for one layer is the bottom one's, and the top one may differ. A gap under 0.05 eV is given as 0. None is given unless r²SCAN+rVV10's runs agree in each atom's moment and in the direct gap at the zone's centre, and HSE06 keeps the atoms' spins. No other stacking, magnetic order or charge-density wave is sought. The band gaps weren't checked against measurements.", "check_against_measurements": {"summary": "The gap was compared with those of 43 bulk crystals (Crystallography Open Database), 36 of them with halogens outermost. On the 40 that gave a value it was 0.02 Å too wide on average, and 0.11 Å off in a change between two of them, against 1.0 Å for predicting none. Only three had gaps under 2 Å, which came out about 0.16 Å too narrow, and without them the error is 0.09 Å against 0.46. All but one had at most 8 atoms in a layer's cell, as only half of the list does. The comparison leaves out hydroxides, which are unchecked, and five layers with pnictogens outermost that had been compared earlier, one of which was 1.1 Å wider than its bulk crystal. The stiffnesses were compared with 13 crystals' each, nearly all from a bulk crystal's elastic constants or vibrations, which needn't be a bilayer's. A change in the shear stiffness was off by a factor of 2.3, against 2.7 for predicting none, and one in the normal stiffness by a factor of 2.6, which is no better than predicting none. Without that same pnictogen the factors are 1.5 and 1.9. The work of separation is unchecked.", "properties": {"gap between the layers": {"bar": "met", "least_change_taken_as_resolved": "0.35 Å"}}, "failed": {"normal stiffness": "an error in a change of 0.96 in the logarithm, against a bar of 0.25 and 0.88 for predicting no change"}}, "start": "The layers began as they lie in a measured crystal, of space group 14 (the Crystallography Open Database's entry 2001564; Csetenyi et al., Acta Crystallographica C, 1993). Their gap began at 0.45 Å. Once relaxed, they were pressed 0.7 Å closer and relaxed again, which led to the same energy, within 0.002 J/m².", "spins": "The calculation has no spin polarisation.", "k_mesh": [10, 10], "values": {"normal_stiffness_GPa_per_nm": 122.4, "breathing_mode_per_cm": 75.6, "breathing_mode_share_of_rigid_motion": 0.84, "shear_stiffness_GPa_per_nm": 20.2, "shear_modes_per_cm": [18.3, 42.8], "gap_between_outermost_nuclei_angstrom": 0.008, "nearest_atoms": "H–O", "nearest_distance_angstrom": 1.71, "work_of_separation_J_per_m2": 0.553, "rigid_pull_angstrom_and_J_per_m2": [[-0.359, 0.2958], [-0.179, 0.0539], [0.001, 0.0], [0.181, 0.0313], [0.361, 0.098], [0.541, 0.1746], [0.721, 0.2491], [0.901, 0.3165], [1.081, 0.3749]], "one_layer_as_it_lies_in_the_joint": {"method": "HSE06 without spin–orbit coupling", "band_gap_eV": 6.17}, "bilayer": {"method": "HSE06 without spin–orbit coupling", "band_gap_eV": 6.34}}, "structure_before_relaxing": {"lattice_angstrom": [[5.886, 0.0, 0.0], [-2.2625, 5.7144, 0.0], [0.0, 0.0, 25.92]], "symbols": ["Na", "Na", "O", "H", "O", "B", "O", "B", "O", "O", "O", "O", "O", "H", "H", "H", "H", "H", "H", "H", "Na", "O", "O", "O", "O", "B", "Na", "B", "H", "O", "O", "H", "H", "H", "O", "O", "H", "H", "H", "H"], "positions_angstrom": [[2.695, 4.328, 10.527], [0.929, 1.386, 10.11], [3.308, 1.871, 9.874], [1.061, 5.646, 8.968], [1.129, 4.871, 8.777], [-0.017, 4.134, 9.351], [0.315, 3.843, 10.763], [3.64, 1.581, 11.286], [3.758, 2.886, 11.982], [-1.262, 4.9, 9.28], [4.885, 0.815, 11.357], [-0.135, 2.829, 8.655], [2.495, 0.843, 11.86], [2.563, 0.069, 11.669], [3.979, 2.051, 9.515], [-0.355, 3.663, 11.122], [3.793, 2.834, 12.733], [-1.471, 4.874, 8.459], [5.094, 0.84, 12.178], [-0.169, 2.88, 7.904], [3.872, 1.386, 15.81], [3.258, 3.843, 15.157], [1.942, 0.815, 14.563], [5.438, 0.843, 14.06], [2.808, 2.829, 17.265], [2.926, 4.134, 16.569], [-0.248, 4.328, 15.393], [0.697, 1.581, 14.634], [5.506, 0.069, 14.251], [1.681, 4.9, 16.64], [0.365, 1.871, 16.046], [2.588, 3.663, 14.798], [2.151, 0.84, 13.742], [2.774, 2.88, 18.016], [-1.814, 4.871, 17.143], [0.815, 2.886, 13.938], [-1.882, 5.646, 16.952], [1.472, 4.874, 17.461], [1.036, 2.051, 16.405], [0.85, 2.834, 13.187]], "layer": [0, 0, 0, 0, 0, 0, 0, 0, 0, 0, 0, 0, 0, 0, 0, 0, 0, 0, 0, 0, 1, 1, 1, 1, 1, 1, 1, 1, 1, 1, 1, 1, 1, 1, 1, 1, 1, 1, 1, 1]}, "structure": {"lattice_angstrom": [[5.7924, -0.0249, 0.0], [-2.2502, 5.6252, 0.0], [0.0, 0.0, 25.92]], "symbols": ["Na", "Na", "O", "H", "O", "B", "O", "B", "O", "O", "O", "O", "O", "H", "H", "H", "H", "H", "H", "H", "Na", "O", "O", "O", "O", "B", "Na", "B", "H", "O", "O", "H", "H", "H", "O", "O", "H", "H", "H", "H"], "positions_angstrom": [[2.592, 4.224, 10.559], [0.91, 1.397, 10.19], [3.216, 1.84, 9.915], [1.031, 5.72, 9.024], [1.099, 4.774, 8.812], [-0.024, 4.072, 9.396], [0.256, 3.782, 10.826], [3.569, 1.534, 11.318], [3.687, 2.843, 12.022], [-1.29, 4.851, 9.341], [4.811, 0.771, 11.38], [-0.19, 2.768, 8.699], [2.43, 0.797, 11.902], [2.482, -0.142, 11.635], [3.982, 2.147, 9.397], [-0.548, 3.469, 11.296], [3.904, 2.736, 12.956], [-1.642, 4.835, 8.447], [5.085, 0.729, 12.327], [0.062, 2.857, 7.777], [3.807, 1.384, 15.729], [3.152, 3.77, 15.093], [1.915, 0.784, 14.539], [5.326, 0.784, 14.017], [2.706, 2.756, 17.22], [2.872, 4.059, 16.523], [-0.304, 4.236, 15.36], [0.673, 1.546, 14.601], [5.378, -0.155, 14.284], [1.606, 4.839, 16.578], [0.32, 1.852, 16.004], [2.349, 3.457, 14.623], [2.189, 0.742, 13.592], [2.958, 2.845, 18.142], [-1.798, 4.786, 17.107], [0.791, 2.855, 13.897], [-1.865, 5.733, 16.895], [1.254, 4.823, 17.472], [1.086, 2.16, 16.522], [1.008, 2.748, 12.963]], "layer": [0, 0, 0, 0, 0, 0, 0, 0, 0, 0, 0, 0, 0, 0, 0, 0, 0, 0, 0, 0, 1, 1, 1, 1, 1, 1, 1, 1, 1, 1, 1, 1, 1, 1, 1, 1, 1, 1, 1, 1]}, "run_times": ["r²SCAN+rVV10 relaxation of the lattice in the DFT code, 2 runs (40 atoms): 1,078 to 2,409 s each on 16 vCPUs (AMD EPYC).", "r²SCAN+rVV10 relaxation, 3 runs (20 to 40 atoms): 114 to 803 s each on 16 vCPUs (AMD EPYC, Intel Xeon).", "r²SCAN+rVV10 single points, 46 runs (40 atoms): 166 to 934 s each on 16 vCPUs (AMD EPYC, Intel Xeon).", "r²SCAN+rVV10 and HSE06 band edges (20 atoms): 38 s on 32 vCPUs (Intel Xeon).", "r²SCAN+rVV10 and HSE06 band edges (40 atoms): 49 s on 60 vCPUs (Intel Xeon)."]}